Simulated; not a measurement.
{"formula": "LiBaLaSe3", "space_group": "Cmcm", "property": "electric field gradients and quadrupole couplings", "method": {"name": "r²SCAN+rVV10", "program": "dft", "known_error": "In our tests on 74 crystals, 83 quadrupole couplings of various elements lay typically 10% from the measured ones, and within 25% four times in five, though small ones can be far off."}, "notes": ["The gradients are for atoms at rest. Vzz is the tensor's principal value of largest size. A coupling is the size of eQVzz/h, for the isotope's tabulated quadrupole moment Q (Stone, IAEA, INDC(NDS)-0833, 2021). A site's number counts its element's sites in the structure's order.", "The remaining notes are on the crystal's structure and ground state.", "The gap in r²SCAN+rVV10 is typically 20 to 30% too narrow, by our tests."], "structure": {"cell": {"a": 4.376, "b": 13.942, "c": 11.205}, "sites": [["Li", "4c", 0, 0.4716, 0.25], ["Ba", "4c", 0, 0.7475, 0.25], ["La", "4a", 0, 0, 0], ["Se", "4c", 0, 0.0722, 0.25], ["Se", "8f", 0, 0.3628, 0.0696]], "relaxed_in": "r²SCAN+rVV10", "starting_structure": "a calculated one from the Open Quantum Materials Database"}, "values": {"sites": {"Li": {"Vzz_1e21_V_per_m2": -0.046, "asymmetry": 0.27, "isotope": "7Li", "quadrupole_coupling_size_MHz": 0.044, "highest_NQR_line_MHz": 0.023}, "Ba": {"Vzz_1e21_V_per_m2": -3.71, "asymmetry": 0.51, "isotope": "137Ba", "quadrupole_coupling_size_MHz": 21.2, "highest_NQR_line_MHz": 11.0}, "La": {"Vzz_1e21_V_per_m2": 3.07, "asymmetry": 0.39, "Vzz_axis": "at 53° to its shortest bond (to Se)", "isotope": "139La", "quadrupole_coupling_size_MHz": 15.3, "highest_NQR_line_MHz": 3.23}, "Se1": {"Vzz_1e21_V_per_m2": -4.45, "asymmetry": 0.37}, "Se2": {"Vzz_1e21_V_per_m2": 2.72, "asymmetry": 0.06}}}, "ground_state": {"method": "r²SCAN+rVV10", "program": "dft", "energy_above_hull_meV_per_atom": 0, "magnetic_order": "none"}, "run_times": {"this_property": ["r²SCAN+rVV10 single point with electric field gradients (12 atoms, 108 k-points): 28 s on 4 vCPUs (AMD EPYC)."]}}